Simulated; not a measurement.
{"formula": "C2H9BKN", "space_group": "P2_1/c", "property": "point defect", "of": {"defect": "C vacancy", "site": ["C", "4e", 0.3493, 0.1884, 0.9624]}, "method": {"name": "r²SCAN+rVV10 supercell at one k-point, searched from several starting structures in PBEsol, corrected for its size, and set against HSE06's band edges", "program": "VASP 6.6.1, with our DFT code for the band edges and the permittivity, and pydefect 0.10.1 for the correction"}, "notes": ["Charges from +2 to −2 were calculated, in a supercell of 112 atoms whose images lie 10.7 Å apart. There, at one mean-value k-point, away from Γ, VASP relaxed 15 defect structures with PBEsol, and then, with r²SCAN+rVV10, the best at each charge that the defect held. A relaxation stops, often at its first step in the second functional, once it is predicted to gain under 4 meV more in the first or 8 meV in the second, and that gain is counted. One that runs out of steps may have up to 50 meV left. The size correction (after Kumagai and Oba) uses a static permittivity of 3.4 to 3.7 by axis. Of two sites it is on the one that is lowest at a charge of 0, by 0.07 eV in PBEsol. Its other charges were started only there, and on another site its levels may differ.", "The remaining notes are on the crystal's structure and ground state.", "The gap in r²SCAN+rVV10 is typically 20 to 30% too narrow, by our tests."], "caution": "Some of these results are doubtful; see the notes after them.", "values": {"host_band_gap_eV": 5.02, "stable_charges": [0], "transition_levels": [], "formation_energy_with_fermi_level_at_valence_band_top_eV": {"0": 0.45, "-2": 10.96}, "formation_energy_with_fermi_level_in_mid_gap_eV": 0.45, "growth_for_these_energies": {"chemical_potentials_from_elements_at_0_K_eV": {"C": -0.01}, "in_equilibrium_with": ["the phases into which the crystal would decompose, in its place", "solid CH₄ from the Materials Project", "solid KH from the Materials Project", "solid KC₈ from the Materials Project"]}}, "structure": {"cell": {"a": 10.645, "b": 5.347, "c": 9.373, "beta": 95.32}, "sites": [["K", "4e", 0.1387, 0.0264, 0.1841], ["B", "4e", 0.1524, 0.4984, 0.3454], ["C", "4e", 0.3493, 0.1884, 0.9624], ["C", "4e", 0.3632, 0.5868, 0.2664], ["N", "4e", 0.2856, 0.0976, 0.8294], ["H", "4e", 0.092, 0.1617, 0.905], ["H", "4e", 0.0971, 0.5396, 0.2257], ["H", "4e", 0.1509, 0.6958, 0.4172], ["H", "4e", 0.2925, 0.1671, 0.5081], ["H", "4e", 0.3201, 0.6427, 0.1606], ["H", "4e", 0.3679, 0.039, 0.0438], ["H", "4e", 0.377, 0.7578, 0.3333], ["H", "4e", 0.4413, 0.2296, 0.4459], ["H", "4e", 0.4572, 0.5125, 0.2519]], "relaxed_in": "r²SCAN+rVV10", "starting_structure": "a measured one from the Crystallography Open Database"}, "ground_state": {"method": "r²SCAN+rVV10", "program": "our DFT code", "energy_above_hull_meV_per_atom": 138, "magnetic_order": "none"}, "notes_on_the_results": {"notes": ["Aligned by the mean electrostatic potential, HSE06's valence-band top lies 0.60 eV below r²SCAN+rVV10's, and its conduction-band bottom 0.37 eV above r²SCAN+rVV10's, whose gap is 4.05 eV with the supercell's settings. Unless it is said below, a deep level stays put while those edges move, so its depth changes by that edge's shift.", "The defect is neutral at every Fermi level, with no level in the gap. No negative state was found to be stable in the gap (though the crossing (0/−2) lies only 0.23 eV inside the conduction band).", "At a charge of 0, one H atom nearby moves 1.8 Å, into the empty site, and then has 1 H at 0.75 Å, while 2 other H atoms move 1.1 to 1.3 Å, and 4 atoms have between them formed 1 H–H bond of 0.75 Å and 1 H–N bond of 1.01 Å.", "At a charge of −2 it or the atoms near it can rearrange, but the best such structure that was found misses being stable by 0.46 eV where it comes nearest: one H atom nearby moves 1.9 Å, into the empty site, and then has 1 H at 0.77 Å, while 2 other H atoms move 1.0 to 1.3 Å away from the site.", "By these energies the crystal can't form from H₂ and N₂ at 1000 K and 1 bar (−0.71 eV for H and −1.03 eV for N), so, of the growths that its competing phases allow, the one that needs the least of those gases is taken, whether or not it is the best. These energies put the crystal 138 meV per atom above its competing phases of other formulas, so it is taken as level with them, which narrows the chemical potentials' range or fixes them.", "These numbers aren't settled, and are only for information. With the Fermi level at the valence-band top, the formation energy came out at 6.06 eV at a charge of −1.", "No growth is in equilibrium with so unstable a crystal. Its own atoms' chemical potentials are on average 0.14 eV higher than those that are used, and one element's may be many times that, which would shift the formation energies, but not the levels.", "The size correction reaches 2.1 eV, so the energy at a charge of −2 is less sure. Only the nearest neighbours are listed, so longer bonds may be left out. HSE06 often makes so wide a gap too narrow, by a few tenths of an eV or, in the widest, by over 2 eV, so levels may lie further from one edge or both than is given, and one just inside the true gap may be missed. The edges' error also passes into the formation energies of charged states, and of those with a shallow or localised carrier.", "The remaining notes are on the crystal's structure and ground state.", "Its volume ends 7% smaller than in the measured structure from which it began. The calculation leaves out thermal and zero-point expansion."], "on_the_method": {"known_error": "This sort of defect wasn't checked systematically, but donors' levels deeper than 0.1 eV were 0.4 eV from measured ones on average, and anion vacancies' 0.6 eV; formation energies were 0.5 eV off for Schottky and Frenkel pairs, nearly all in halides, and a like calculation of neutral oxygen vacancies was 0.8 eV off."}}, "run_times": {"this_property": ["Our DFT code, r²SCAN single point, 2 runs (56 atoms): 7 s (24 k-points) and 13 s (80 k-points) on 16 vCPUs (AMD EPYC).", "Our DFT code, r²SCAN single point with band energies, 2 runs (56 atoms, 24 k-points): 8 s (bands at 10 k-points) and 13 s (bands at 55 k-points) on 16 vCPUs (AMD EPYC).", "Our DFT code, HSE06 single point (56 atoms, 12 k-points): 68 s on 16 vCPUs (AMD EPYC).", "Our DFT code, r²SCAN single point with band energies (56 atoms, 48 k-points, bands at 4 k-points): 26 s on 16 vCPUs (Intel Xeon).", "Our DFT code, r²SCAN DFPT Γ-point phonons, permittivity and Born charges with their ground state (56 atoms, 24 k-points, further k-points of its own for the field's response): 1.8 min on 16 vCPUs (Intel Xeon).", "pydefect, finite-size charge corrections, 14 runs: 2 to 3 s each on 4 vCPUs, summing to 32 s.", "Its runs, timed or not, include those on the perfect crystal, and any on an element, but not those behind its hull of competing phases."]}}